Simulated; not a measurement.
{"material": "rock-salt BaO with 1 Ca for Ba in 16 formula units, stress-free", "wanted": "its permittivity, soft modes and gap, as a capacitor's dielectric", "series": ["rock-salt MO with 1 Ca for M in 16 formula units, stress-free: M changes", "rock-salt BaO with 1 M for Ba in 16 formula units, stress-free: M changes", "rock-salt BaO with n times 1 Ca for Ba, with its cations in a quasi-random order, stress-free: the share changes"], "method": "Plane-wave PAW DFT in VASP 6.6.1 (a patched build, r10), at 0 K and without spin, in a neutral periodic cell, Ba₁₅CaO₁₆. It has a cutoff of 600 eV, mostly the GW potentials, a correction for Pulay stress, and 16 k-points, moved a quarter of a step off Γ. The learned potential PET-MAD searched for distortions from 34 shaken starts, and PBEsol relaxed its lowest 3 minima and went on from the lowest. Each functional relaxed the atoms and the lattice itself, and went on downhill wherever a vibration at Γ was unstable, alone or with a strain, whose stiffness was taken from the learned potential. So only distortions with this cell's period were tried. Force constants are by central differences: along all 93 directions in PBEsol, and along the soft and polar ones (40 in r²SCAN+rVV10 and 33 in the LDA) in the others, with PBEsol's between the rest. Optical permittivities and Born charges are by perturbation theory, which VASP doesn't have for meta-GGAs. So each permittivity that is labelled r²SCAN+rVV10 has that functional's structure and forces, but PBEsol's optical part and Born charges on that structure. For fields of 1 MV/cm, the atoms are relaxed at fixed strain under the field's forces on their zero-field Born charges, with the symmetry that the field leaves. Gaps are on a finer mesh through Γ. A hybrid's is for the r²SCAN+rVV10 structure, as PBEsol's gap there plus the hybrid's change from it on a coarse mesh. The dielectric-dependent hybrid is PBE0 with its share of exact exchange set to 1 over PBEsol's mean optical permittivity there.", "definitions": "Permittivities are relative and at fixed strain, for one domain with classical ions at 0 K, and have no part from moving walls, hopping defects or carriers. a, b and c are the conventional axes of the ideal rock-salt structure, as this cell deforms them. Where it shears them, values along a, b and c are along the three perpendicular directions that lie nearest to them. A mean is a third of the trace. A numerical range is for every force constant being 0.1 eV/Å² stiffer or softer, and a permittivity is given as over a value where a direction that carries a dipole is too flat to resolve. The permittivity between two fields is the change in electric displacement over the change in field, each applied to the relaxed cell. An axis's soft mode is the lowest transverse vibration that gives at least a tenth of the ions' permittivity along it, or else the one that gives most. Where several give about a tenth, a slight change in the forces can change which that is. A negative frequency is an imaginary one. A polar distortion is one that allows a polarisation which the ions on their ideal sites wouldn't, and may be only a dopant's off-centring. Shifts are from the nearest ideal sites, less the anions' mean shift. Their polarisation has no part from the electrons, and includes that of the atoms that move around a dopant or vacancy, which isn't ferroelectricity. Space groups hold within 0.012 Å, and coordinations are Hoppe's effective ones. A cell's framework is the bonds of the cations on Ba's sites, up to 1.3 times each one's mean length. The cell counts as its phase while it keeps most of the ideal framework's bonds, gains few others, and keeps roughly its shape, so it may be tilted, distorted, or rebuilt around a dopant.", "known_errors": ["Against measurements, where the first method is judged by marks that were set beforehand. In these checks alone, a cell with any polar distortion counts as having a 1/ε of 0, since none of the measured crystals is ferroelectric.", "1/ε of rock-salt oxides at room temperature, in r²SCAN+rVV10, PBEsol and the LDA: 4 values are off by a mean 20%, 32% and 29%, or with signs −18%, −32% and −27% (mark 20%). That passes.", "1/ε between undoped oxides or their axes, in r²SCAN+rVV10, PBEsol and the LDA: 20 changes are off by 23%, 24% and 26% of their mean size (mark 50%); the sign is right in 20, 20 and 20 of 20 (mark 80%). That passes. Scored again afterwards, with each polar cell's own permittivity: 20 changes are off by 24%, 26% and 26% of their mean size; the sign is right in 20, 19 and 20 of 20.", "1/ε with doping or alloying, in rutile, perovskites and MgO, where Al in rutile has only a sign, in r²SCAN+rVV10, PBEsol and the LDA: 7 changes are off by 132%, 122% and 136% of their mean size (mark 50%); the sign is right in 8, 5 and 7 of 10 (mark 80%). That misses. Scored again afterwards, with each polar cell's own permittivity: 7 changes are off by 62%, 72% and 63% of their mean size; the sign is right in 8, 6 and 7 of 10.", "The permittivity in a field has no check against measurements for such oxides.", "Undoped oxides' soft modes at room temperature, in r²SCAN+rVV10, PBEsol and the LDA: 11 values are off by a mean 17%, 27% and 15%, or with signs −14%, −27% and −9% (mark 15%). That misses.", "Undoped oxides' lattice constants at room temperature, in r²SCAN+rVV10, PBEsol and the LDA: 12 values are off by a mean 0.2%, 0.3% and 1.2%, or with signs −0.2%, −0.3% and −1.2% (mark 0.5%). That passes.", "Undoped oxides' optical permittivity, which for the first method is PBEsol's on its structure, in r²SCAN+rVV10, PBEsol and the LDA: 7 values are off by a mean 15%, 16% and 15%, or with signs 15%, 16% and 15% (mark 10%). That misses.", "Undoped oxides' gaps, mostly optical ones, in HSE06, the dielectric-dependent hybrid, r²SCAN+rVV10, PBEsol and the LDA: 18 values are off by a mean 8%, 6%, 29%, 42% and 40%, or with signs −2.6%, 3.0%, −29%, −42% and −40% (mark 10%); 11 changes are off by 38%, 20%, 38%, 48% and 43% of their mean size (mark 50%); the sign is right in 10, 11, 10, 9 and 10 of 11 (mark 80%). That passes.", "A finer k-mesh moved a soft mode's force constant by up to 0.1 eV/Å² in rutile, anatase and SrTiO₃, which is about 3% of a permittivity of 100, and 30% of one of 1,000. Equivalent axes can differ by as much. Four cases were repeated whole on finer meshes, which moved their gaps by under 1%.", "In the first 63 repeats in Quantum ESPRESSO, with other potentials, PBEsol's 1/ε differed by a median 3%. Soft crystals differed more: KTaO₃'s permittivity was about 330 here and 2,500 there, and BaO's 109 and 75.", "A doped cell is one arrangement, and not an average over them. So the arrangement, and the cell's shape, can decide the sign of a change, and of a trend with the share.", "The learned potential slightly favours polar forms. Of the first 135 cells that were searched again from another seed, two ended lower, by 1 and 4 meV per formula unit. "], "doubts": ["Some of these results are doubtful; see the notes after them."], "static_permittivity_along_a_b_c": {"r²SCAN+rVV10": [94.8, 94.8, 94.8], "PBEsol": [63.4, 63.4, 63.4], "LDA": [60.2, 60.2, 60.2]}, "mean_static_permittivity": {"r²SCAN+rVV10": 94.8, "PBEsol": 63.4, "LDA": 60.2}, "principal_static_permittivities": {"r²SCAN+rVV10": [68.2, 108, 108], "PBEsol": [58.7, 65.7, 65.7], "LDA": [54.2, 63.1, 63.1]}, "optical_permittivity_along_a_b_c": {"PBEsol on the r²SCAN+rVV10 structure": [4.27, 4.27, 4.27], "PBEsol": [4.28, 4.28, 4.28], "LDA": [4.29, 4.29, 4.29]}, "along c (the most polarisable axis in PBEsol)": {"static_permittivity's_numerical_range": {"r²SCAN+rVV10": [70.0, "no upper bound"], "PBEsol": [58.2, 70.0], "LDA": [55.3, 68.3]}, "permittivity_between_fields_of_±1_MV_per_cm": {"r²SCAN+rVV10": 81.1, "PBEsol": 114, "LDA": 110}, "polarisation_gained_in_each_field_uC_per_cm2": {"r²SCAN+rVV10": [4.47, 9.7], "PBEsol": [4.64, 15.34], "LDA": [4.35, 14.92]}, "energy_stored_in_each_field_J_per_cm3": {"r²SCAN+rVV10": [1.96, 1.9], "PBEsol": [2.2, 2.17], "LDA": [2.05, 2.07]}}, "soft_mode_along_a_b_c_per_cm": {"r²SCAN+rVV10": [38, 38, 38], "PBEsol": [96, 96, 96], "LDA": [96, 96, 96]}, "its_share_of_the_ions'_permittivity": {"r²SCAN+rVV10": [0.4, 0.4, 0.4], "PBEsol": [0.49, 0.49, 0.49], "LDA": [0.34, 0.34, 0.34]}, "the_cell's_lowest_and_highest_optical_vibration_per_cm": {"PBEsol": [38, 368]}, "gap_eV": {"r²SCAN+rVV10": 2.32, "PBEsol": 1.94, "LDA": 1.77, "HSE06": 3.36, "dielectric-dependent hybrid": 3.94}, "dielectric-dependent_hybrid's_share_of_exact_exchange": 0.234, "space_group": {"r²SCAN+rVV10": "R3m, with a polar distortion", "PBEsol": "R3m, with a polar distortion", "LDA": "R3m, with a polar distortion"}, "a_b_c_A": {"r²SCAN+rVV10": [5.482, 5.482, 5.482], "PBEsol": [5.458, 5.458, 5.458], "LDA": [5.403, 5.403, 5.403]}, "angles_deg": {"r²SCAN+rVV10": [90.0, 90.0, 90.0], "PBEsol": [90.0, 90.0, 90.0], "LDA": [90.0, 90.0, 90.0]}, "volume_per_formula_unit_A3": {"r²SCAN+rVV10": 41.19, "PBEsol": 40.65, "LDA": 39.44}, "mean_polar_shift_of_Ba_along_a_b_c_A": {"r²SCAN+rVV10": [0.024, 0.024, 0.024], "PBEsol": [0.048, 0.048, 0.048], "LDA": [0.046, 0.046, 0.046]}, "polarisation_of_the_ions'_shifts_by_formal_charges_uC_per_cm2": {"r²SCAN+rVV10": 3.6, "PBEsol": 7.1, "LDA": 7.0}, "what_explains_them_in_r²SCAN+rVV10": {"by_element": {"Ba": {"mean_bond_A": 2.747, "shortest_bond_A": 2.7, "coordination": 5.9, "largest_shift_A": 0.08, "mean_PBEsol_born_charge_along_a_b_c_e": [2.76, 2.76, 2.76]}, "Ca": {"mean_bond_A": 2.531, "shortest_bond_A": 2.44, "coordination": 5.4, "largest_shift_A": 0.11, "mean_PBEsol_born_charge_along_a_b_c_e": [2.34, 2.34, 2.34]}, "O": {"largest_shift_A": 0.24, "mean_PBEsol_born_charge_along_a_b_c_e": [-2.73, -2.73, -2.73]}}, "framework's_bonds": {"ideal": 96, "lost": 0, "new": 0}, "valence_edge": {"over_the_mean_potential_at_the_oxygen_cores_eV": 121.36, "elements'_shares": {"O": 0.86, "Ba": 0.14}}, "conduction_edge": {"over_the_mean_potential_at_the_oxygen_cores_eV": 123.68, "elements'_shares": {"Ba": 0.92}}}, "changes": {"from": "rock-salt BaO, stress-free", "1000 over the mean static permittivity": {"r²SCAN+rVV10": -8.2, "PBEsol": 6.6, "LDA": 6.1, "methods_agree_on_the_sign": "no"}, "the permittivity between fields of ±1 MV/cm along the most polarisable axis": {"r²SCAN+rVV10": 29.8, "PBEsol": 25.8, "LDA": 27.8, "methods_agree_on_the_sign": "yes"}, "the gap, in eV": {"r²SCAN+rVV10": 0.04, "PBEsol": 0.1, "LDA": 0.1, "HSE06": 0.05, "dielectric-dependent hybrid": 0.04, "methods_agree_on_the_sign": "yes"}}, "r²SCAN+rVV10_structure": {"cell_A": [[5.482, 5.482, 5.482], [5.482, 5.482, -5.483], [-5.482, 5.483, -5.482]], "fractional_positions": {"Ba": "0.2518 0.0031 0.7529; 0.0047 0.2500 0.2473; 0.0047 0.0027 0.0000; 0.0049 0.7441 0.7531; 0.0049 0.4969 0.5059; 0.4989 0.2500 0.7531; 0.2518 0.4971 0.2469; 0.2509 0.7524 0.4976; 0.4990 0.0029 0.4941; 0.7458 0.0031 0.2469; 0.7533 0.2500 0.5024; 0.7574 0.4973 0.7527; 0.4990 0.7559 0.2471; 0.4989 0.4969 0.0000; 0.7533 0.7476 0.0000", "Ca": "0.2593 0.2500 0.0000", "O": "0.9975 0.0017 0.5000; 0.0065 0.2500 0.7566; 0.0065 0.4934 0.0000; 0.4770 0.0227 0.0000; 0.2498 0.0066 0.2434; 0.4975 0.5017 0.5000; 0.9975 0.7500 0.2483; 0.2498 0.4773 0.7727; 0.2517 0.2500 0.5002; 0.4770 0.2500 0.2273; 0.7492 0.9983 0.7517; 0.4975 0.7500 0.7483; 0.2517 0.7498 0.0000; 0.7492 0.4983 0.2517; 0.7512 0.2500 0.0000; 0.7516 0.7502 0.4998"}}, "notes_on_the_results": {"doubts": ["In r²SCAN+rVV10 a vibration that carries a dipole is so soft that the static permittivity along c (the most polarisable axis in PBEsol) is uncertain by more than 20%.", "In r²SCAN+rVV10, PBEsol and the LDA a field of 1 MV/cm seems to switch the cell to another polarisation or form, which may even lie slightly lower, so the permittivity between the fields includes that jump, and may not be reversible.", "In r²SCAN+rVV10, PBEsol and the LDA the cell is polar, so its permittivity may be a frozen ferroelectric's, and far from that at room temperature."]}, "run_times": ["a search with the learned potential PET-MAD, 3 runs (16 to 32 atoms): 34 to 86 s each on 16 vCPUs (AMD EPYC, Intel Xeon).", "PBEsol relaxation in VASP, 5 runs (32 atoms): 443 to 1,387 s each on 32 vCPUs (AMD EPYC, Intel Xeon).", "PBEsol forces on displaced atoms in VASP, 3 runs (32 atoms): 1,519 to 2,851 s each on 32 vCPUs (AMD EPYC, Intel Xeon).", "r²SCAN+rVV10 relaxation in VASP, 2 runs (32 atoms): 1,555 to 1,717 s each on 32 vCPUs (AMD EPYC, Intel Xeon).", "PBEsol permittivity and Born charges by perturbation theory in VASP, 2 runs (32 atoms): 2,855 to 4,924 s each on 32 vCPUs (AMD EPYC).", "r²SCAN+rVV10 forces on displaced atoms in VASP, 7 runs (32 atoms): 1,117 to 3,265 s each on 32 vCPUs (AMD EPYC, Intel Xeon).", "r²SCAN+rVV10 relaxation under constant forces in VASP, 6 runs (32 atoms): 2,325 to 3,758 s each on 32 vCPUs (AMD EPYC, Intel Xeon).", "r²SCAN+rVV10 levels on a fine mesh in VASP (32 atoms): 1,688 s on 32 vCPUs (Intel Xeon).", "PBEsol relaxation under constant forces in VASP, 4 runs (32 atoms): 699 to 1,362 s each on 32 vCPUs (AMD EPYC, Intel Xeon).", "PBEsol levels on a fine mesh in VASP, 2 runs (32 atoms): 538 to 808 s each on 32 vCPUs (AMD EPYC, Intel Xeon).", "LDA relaxation in VASP (32 atoms): 474 s on 32 vCPUs (AMD EPYC).", "LDA forces on displaced atoms in VASP, 3 runs (32 atoms): 474 to 1,264 s each on 32 vCPUs (AMD EPYC, Intel Xeon).", "LDA permittivity and Born charges by perturbation theory in VASP (32 atoms): 3,185 s on 32 vCPUs (AMD EPYC).", "LDA relaxation under constant forces in VASP, 4 runs (32 atoms): 466 to 1,318 s each on 32 vCPUs (AMD EPYC, Intel Xeon).", "LDA levels on a fine mesh in VASP (32 atoms): 529 s on 32 vCPUs (AMD EPYC).", "HSE06 single point in VASP, 3 runs (16 to 32 atoms): 238 to 1,840 s each on 32 vCPUs (AMD EPYC, Intel Xeon).", "dielectric-dependent hybrid single point in VASP (32 atoms): 1,828 s on 32 vCPUs (AMD EPYC).", "PBEsol relaxation in VASP, 4 runs (16 atoms): 96 to 214 s each on 16 vCPUs (AMD EPYC).", "PBEsol forces on displaced atoms in VASP, 2 runs (16 atoms): 248 to 486 s each on 16 vCPUs (AMD EPYC).", "r²SCAN+rVV10 relaxation in VASP, 2 runs (16 atoms): 951 to 1,218 s each on 16 vCPUs (AMD EPYC).", "PBEsol permittivity and Born charges by perturbation theory in VASP, 2 runs (16 atoms): 528 to 1,070 s each on 16 vCPUs (AMD EPYC).", "r²SCAN+rVV10 forces on displaced atoms in VASP, 3 runs (16 atoms): 663 to 1,448 s each on 16 vCPUs (AMD EPYC).", "LDA relaxation in VASP, 2 runs (16 atoms): 184 to 287 s each on 16 vCPUs (AMD EPYC).", "LDA forces on displaced atoms in VASP, 2 runs (16 atoms): 131 to 439 s each on 16 vCPUs (AMD EPYC).", "PBEsol levels on a fine mesh in VASP, 2 runs (16 atoms): 185 to 188 s each on 16 vCPUs (AMD EPYC)."]}